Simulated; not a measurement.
{"formula": "La4AsN2Te2", "space_group": "C2/m", "property": "effective masses", "method": {"name": "r²SCAN+rVV10 without spin–orbit coupling or phonons, as the bare bands' conductivity masses, averaged over each edge's carriers at 300 K", "program": "The DFT code and BoltzTraP2 26.3.1"}, "notes": ["A carrier's mass is the harmonic mean over directions.", "The distance to the next band is the least at one k-point, among the states within 0.1 eV of the edge.", "Spin–orbit coupling on its heavy atoms can change the masses markedly.", "The moments are held in their order, which a real crystal may have lost at 300 K. Another order, even of nearly the same energy, can halve or double a heavy mass.", "The remaining notes are on the crystal's structure and ground state.", "Where the moments lie on non-metals, the gap in r²SCAN+rVV10 can be far narrower than a hybrid functional's.", "r²SCAN+rVV10 can choose the wrong magnetic order, or give one to a crystal that really has none."], "caution": "Some of these results are doubtful; see the notes after them.", "structure": {"cell": {"a": 16.514, "b": 4.248, "c": 7.565, "beta": 111.99}, "sites": [["La", "4i", 0.2147, 0, 0.1586], ["La", "4i", 0.4575, 0, 0.2356], ["As", "2a", 0, 0, 0], ["N", "4i", 0.3227, 0, 0.0187], ["Te", "4i", 0.1274, 0, 0.5193]], "relaxed_in": "r²SCAN+rVV10", "starting_structure": "a calculated one from the Alexandria database"}, "values": {"electron_mass_mₑ": 4.5, "electron_masses_by_direction_mₑ": {"at 6° from c": 2.2, "along b": 7.8, "at 6° from the normal to the bc plane": 11}, "electron_density_of_states_mass_mₑ": 5.9, "effective_density_of_conduction_states_at_300_K_per_cm3": 3.6e+20, "distance_to_the_next_conduction_band_of_its_spin_eV": 0.68, "hole_mass_mₑ": 4.2, "hole_masses_by_direction_mₑ": {"at 5° from the normal to the ab plane": 2.4, "along b": 6.5, "at 5° from a": 6.9}, "hole_density_of_states_mass_mₑ": 6.4, "effective_density_of_valence_states_at_300_K_per_cm3": 4.1e+20, "distance_to_the_next_valence_band_of_its_spin_eV": 0.0}, "ground_state": {"method": "r²SCAN+rVV10", "program": "dft", "energy_above_hull_meV_per_atom": 78, "magnetic_order": "antiferromagnetic"}, "notes_on_the_results": {"notes": ["The gap of these bands, 0.44 eV, is well under HSE06's, 0.79, so their edges may be other states than the real ones, or have other shapes.", "The magnetic cell is twice as large as the crystal's primitive cell. That folds the bands, so the next band can be the same one, brought from another wavevector."], "on_the_method": {"known_error": "We have no test on magnets or on bands as narrow as its electrons' and holes', whose masses depend strongly on the functional, and whose real carriers often hop as small polarons."}}, "run_times": {"this_property": ["r²SCAN+rVV10 single point with band energies, 7 runs (18 atoms, 192 k-points, spin-polarised): from 38 s (bands at 2 k-points) to 2.9 min (bands at 320 k-points) on 16 vCPUs (AMD EPYC), summing to 13 min.", "BoltzTraP2, band interpolation and Boltzmann transport (18 atoms, 12 bands, 626 irreducible k-points): 25 s on 4 vCPUs (AMD EPYC).", "Together these used 3.5 vCPU-hours."]}}